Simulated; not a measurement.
{"formula": "AgCdInSe3", "space_group": "Cm", "property": "point defect", "of": {"defect": "Ag vacancy"}, "method": {"name": "DD-RSH-CAM supercell at one k-point, with the atoms held where r²SCAN+rVV10 left them after a search in PBEsol, and corrected for its size", "program": "VASP 6.6.1, with our DFT code for the band gap and the permittivities, and pydefect 0.10.1 for the correction", "known_error": "This sort of defect wasn't checked systematically, but donors' levels deeper than 0.1 eV were 0.4 eV from measured ones on average, and anion vacancies' 0.2 eV."}, "notes": ["Those differ slightly, which adds to the error of any difference between the runs, and can by itself fail a check.", "The remaining notes are on the crystal's structure and ground state.", "r²SCAN+rVV10 puts Cu's and Ag's filled d levels too high, so such a compound's gap is typically 0.6 to 1.1 eV too narrow, and can close."], "caution": "Some of these results are doubtful; see the notes after them.", "values": {"stable_charges": null, "transition_levels": null}, "structure": {"cell": {"a": 14.222, "b": 4.262, "c": 6.125, "beta": 115.62}, "sites": [["Ag", "2a", 0, 0, 0], ["Cd", "2a", 0.3344, 0, 0.3319], ["In", "2a", 0.6626, 0, 0.6458], ["Se", "2a", 0.1652, 0, 0.9042], ["Se", "2a", 0.4988, 0, 0.2459], ["Se", "2a", 0.831, 0, 0.5826]], "relaxed_in": "r²SCAN+rVV10", "starting_structure": "a calculated one, made by putting other elements into a structure from the Materials Project or the Crystallography Open Database and relaxing it with the learned potential PET-OMat"}, "ground_state": {"method": "r²SCAN+rVV10", "program": "our DFT code", "energy_above_hull_meV_per_atom": 14, "magnetic_order": "none"}, "notes_on_the_results": {"notes": ["Charges from +1 to −1 were calculated, in a supercell of 48 atoms whose images lie 10.5 Å apart. There, at one mean-value k-point, away from Γ, VASP relaxed six defect structures with PBEsol, and then, with r²SCAN+rVV10, the best at each charge that the defect held. A relaxation stops, often at its first step in the second functional, once it is predicted to gain under 4 meV more in the first or 8 meV in the second, and that gain is counted. One that runs out of steps may have up to 50 meV left. The size correction (after Kumagai and Oba) uses a static permittivity of 10.0 to 11.1 by axis, from our DFT code's perturbation theory with r²SCAN. That functional gives this crystal a direct gap of only 0.22 eV, so the permittivity is a rough one, from a coarse k-mesh that avoids the points of high symmetry.", "VASP then ran DD-RSH-CAM on two of the defect's structures and on the perfect cell, with the atoms held. Those are the states that were stable in r²SCAN or might become so, and the hybrid hasn't tested any other charge. The valence-band top is the perfect cell's highest level, moved by r²SCAN's step from its k-point to the true top, and the gap of 1.1 eV is DD-RSH-CAM's by our DFT code. DD-RSH-CAM's share of exact exchange falls from 100% at short range to 12% at long range, which is the inverse of the crystal's electronic permittivity, and is half way between at 0.4 Å.", "Its levels in DD-RSH-CAM aren't settled, since at a charge of 0 a carrier has a wide orbital, which in so small a cell gains up to 0.2 eV too much by exchange with itself.", "Counting from the valence-band top, the study from r²SCAN+rVV10's energies, in HSE06's gap of 0.7 eV, has (0/−1) not settled.", "These further numbers aren't settled. By DD-RSH-CAM's own states, at 0 and −1, (0/−1) lies 0.04 eV above the valence-band top. The energy of a hole in a wide orbital depends on the cell. At its one k-point, the perfect crystal's highest filled level lies 0.38 eV below the valence-band top, and the hole gains up to 0.20 eV by exchange with itself."]}, "run_times": {"this_property": ["Our DFT code, r²SCAN DFPT permittivity and Born charges with their ground state (6 atoms, 243 k-points, further k-points of its own for the field's response): 3.5 min on 4 vCPUs (Intel Xeon 6975P-C).", "Our DFT code, RPA@r²SCAN dielectric matrix at one q-point with its ground state (6 atoms, 6 k-points, 698 empty bands, 150 eV screening cutoff): 18 s on 16 vCPUs (AMD EPYC).", "Our DFT code, DD-RSH-CAM single point (6 atoms, 135 k-points): 3.2 min on 16 vCPUs (AMD EPYC).", "Our DFT code, DD-RSH-CAM's screened stand-in single point with band energies (6 atoms, 135 k-points, bands at 1 k-point): 2.8 min on 16 vCPUs (AMD EPYC).", "Our DFT code, r²SCAN single point, 2 runs (6 atoms): 9 s (60 k-points) and 12 s (243 k-points) on 4 vCPUs.", "Our DFT code, r²SCAN single point with band energies, 4 runs (6 atoms, 135 k-points): from 10 s (bands at 5 k-points) to 32 s (bands at 205 k-points) on 4 vCPUs, summing to 80 s.", "Our DFT code, HSE06 single point with band energies, 2 runs (6 atoms, 135 k-points): 2.5 min (bands at 1 k-point) and 3.6 min (bands at 5 k-points) on 16 vCPUs (AMD EPYC).", "Our DFT code, HSE06 single point (6 atoms, 135 k-points): 2.6 min on 16 vCPUs (AMD EPYC).", "Our DFT code, r²SCAN DFPT permittivity and Born charges with their ground state (6 atoms, 48 k-points): 3.6 min on 4 vCPUs (AMD EPYC).", "Our DFT code, r²SCAN DFPT Γ-point phonons with their ground state (6 atoms, 48 k-points): 4.3 min on 16 vCPUs (AMD EPYC).", "pydefect, finite-size charge corrections, 12 runs: 2 to 3 s each on 4 vCPUs, summing to 29 s.", "Its runs, timed or not, include those on the perfect crystal, and the semilocal search for the defect's structures."]}}